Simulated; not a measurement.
{"film": "amorphous In–Zn oxide (In:Zn = 5:1)", "defect": "one added H", "method": "Plane-wave PAW DFT in VASP 6.6.1, with the potentials In_d, Ga_d_GW, Zn, O and H, at 450 eV, in a periodic amorphous cell of about 72 metal atoms, made self-consistent at the one k-point (¼, ¼, ¼). Each run begins with a rough one in PBEsol, which in a charged cell gives a BRMIX warning, as it starts from neutral atoms. Every run is a single point at a structure that r²SCAN relaxed in our DFT code, in a cell that a learned potential had quenched. A defect's structure is a minimum from a search about one site. It needn't be the lowest there, nor its charge the stable one. The cell has one defect for about 100 O, and a uniform background cancels any charge. Its O are matched to the perfect film's by the least movement, which also names any vacant site, and a distance from the defect is from the nearest of that site and its H. r²SCAN and LAK are meta-GGAs, and HSE06 is a screened hybrid. A shift is a core electron's binding energy, as XPS sees it, less its element's mean in the perfect cell. An initial-state shift has no hole, and is that of the depth of r²SCAN's 1s level, for the metals too. A shift with the hole comes from the cost in total energy of taking an electron from one atom's O 1s, In 3d, Ga 2p or Zn 2p shell and out of the cell, while the valence electrons relax, without spin, and the atoms and the other core electrons are held. That cost less the 1s level's depth is set against its mean over eight O, or two atoms of that metal, drawn at random from the perfect cell, and the difference is added to the initial-state shift. A defect's cell is aligned with the perfect one on the levels of the half of the atoms that lie furthest from the defect. The atoms described are any hydroxyl's O, the nearest metal to any H on metal and, where electrons are trapped, the nearby metal or pair of metals whose spheres gain most s electrons in r²SCAN. Beside an H, those must also match the metals that hold the electrons in our DFT code. If that leaves no O or no metal, the most changed one is added, which is that within 4 Å whose 1s level the defect moves most, up or down. In, Ga and Zn count as bonded to O within 2.65, 2.35 and 2.5 Å, and to H within 2.45, 2.2 and 2.25, and H to O within 1.3.", "film's_making": "The film is modelled by 7 cubic, periodic and stoichiometric cells of 174 atoms, with no surface and no hydrogen of their own. A learned potential cooled each from a melt, at 30 K/ps from 1,900 to 700 K, at no pressure. Most compositions were cooled more slowly, but those like this one then tend to crystallise. 1 more of this film's cells was dropped for beginning to crystallise. r²SCAN relaxed the cells to zero pressure, though a cube keeps a shear stress of about 1 GPa, and aged them: it put a vacancy (neutral, and +2) or a proton at each O, or a hydride beside each metal atom, relaxed, undid that and relaxed again, and kept any form that was over 0.04 eV lower with no O–O or metal–metal bond. A wider search can still find lower ones. A sputtered or ALD film isn't made so, and its structure may differ.", "known_errors": "An initial-state shift can have the wrong sign beside a defect: in our first 450 or so defects, r²SCAN's hole added 0.4 to 1.0 eV at a hydroxyl, and took 0.3 to 1.0 eV from a metal with trapped electrons, 0.2 ± 0.1 from a hydride's metal and 0.1 ± 0.2 from an O beside a vacancy. Beside a charged defect that was alone, with no free carriers, the shifts would be roughly 0.2 eV higher for each positive charge and lower for each negative one, which can be 100% of them, and that isn't added. The few drawn atoms leave the zero of the shifts with a hole unsure by about 0.04 eV, or 8% of a shift of 0.5 eV. In five defects' cells, a cutoff of 600 eV or four k-points moved r²SCAN's shifts by at most 0.01 eV, or 2% of their mean size. Between gases, such shifts were within about 5% of those of PySCF with all electrons, though each metal had only two or three gases. No larger cell was tried, and no second code has repeated a film.", "lab_check": "Against hydroxyls' measured O 1s shifts in eight crystalline hydroxides and oxyhydroxides, r²SCAN's were 14% (0.16 eV) off on average, mostly too small, which passes our bar of 25%. LAK's and HSE06's were 12% off. In amorphous InGaZnO₄, ZnGa₂O₄ and ZnAl₂O₄, seven separations of O 1s from a metal's line, less the same in that metal's own oxide, were 92% (0.23 eV) off in r²SCAN, which misses that bar, though the sources themselves scatter by 0.1 to 0.3 eV. The shifts of metal–metal bonds in GaSe and InSe had the right sign and were 33% too small, but are too few for a test. No shift at a vacancy or a hydride was checked.", "series": "XPS shifts: added H atoms in amorphous In–Zn oxide (In:Zn = 5:1)", "cell": {"name": "cell 2, site 88, from a later search", "atoms_with_no_defect": "In60 Zn12 O102", "side_Å": 13.31, "film's_density_g/cm³": 6.63}, "charge": "−1", "hydrogen_is": "H on metal", "atoms_within_4_Å_of_the_defect_or_described_below,_by_their_numbers_in_this_cell,_xyz_in_Å": "H 174: 0.00 0.00 0.00; Zn 64: -0.71 0.84 -1.35; In 48: 1.28 -1.19 -1.29; In 16: -0.90 -1.86 1.14; O 130: 0.73 -2.59 0.13; O 88: 0.02 -0.30 -2.68; O 162: -2.41 -0.43 1.23; O 102: 2.84 -0.24 -0.40; O 79: -0.17 2.67 -1.18; O 75: -2.63 0.91 -1.05; Zn 61: 2.72 0.37 1.37; O 113: -0.03 -1.08 2.89; In 35: 0.77 2.94 0.68; O 167: -0.98 2.31 1.88; O 131: 1.59 1.72 2.25; In 8: -2.65 1.78 0.84; In 46: -0.34 0.93 3.31; O 134: -2.21 -2.69 -0.48; In 55: -3.63 -1.15 -0.56", "about_this_form": ["This form came from a search for H on metal, which usually isn't the lowest at this charge: in r²SCAN a hydroxyl beside a metal–metal bond is often lower.", "The film doesn't go back once this defect is undone, so its changes include a lasting rearrangement."], "atoms": [{"line": "O 1s of atom 75", "is": "the most changed O within 4 Å", "neighbours_(and_how_many_O_each_metal_has)": "Zn at 1.95 Å (3 O), In at 2.08 Å (5 O), In at 2.11 Å (6 O), In at 2.34 Å (6 O)", "from_the_defect_Å": 2.98, "in_the_perfect_film": "Zn at 2.05 Å (4 O), In at 2.09 Å (6 O), In at 2.09 Å (6 O), In at 2.19 Å (6 O)", "moved_from_there_Å": 0.15, "initial-state_shift_in_r²SCAN_eV": 0.35, "of_which_the_change_from_the_perfect_film_eV": 0.34, "shift_with_the_hole_eV": {"r²SCAN": 0.41, "LAK": 0.4, "HSE06": 0.42}}, {"line": "Zn 2p of atom 64", "is": "the nearest metal to an H on metal", "neighbours": "O at 1.90, 1.92 and 1.95 Å; H at 1.74 Å; nearest metal In at 2.84 Å", "from_the_defect_Å": 1.74, "in_the_perfect_film": "O at 1.86, 1.99, 1.99 and 2.05 Å; nearest metal Zn at 2.77 Å", "moved_from_there_Å": 0.64, "initial-state_shift_in_r²SCAN_eV": 0.29, "of_which_the_change_from_the_perfect_film_eV": 0.4, "shift_with_the_hole_eV": {"r²SCAN": 0.03, "LAK": -0.01, "HSE06": 0.02}}], "other_atoms_within_4_Å": {"columns": "the atom (and its neighbours), its distance from the defect in Å, its initial-state shift in r²SCAN, and the change in that from the perfect film, in eV", "rows": ["In 48 (4 O and 1 H, was 5 O) 2.17 -0.38 0.14", "In 16 (5 O and 1 H, was 5 O) 2.36 -0.14 0.07", "O 130 (In3) 2.69 -0.08 0.03", "O 88 (InZn2) 2.69 -0.51 -0.09", "O 162 (In4) 2.74 -0.20 -0.16", "O 102 (InZn2) 2.88 -0.47 0.07", "O 79 (In2Zn, was In3Zn) 2.92 0.06 -0.12", "Zn 61 (4 O) 3.07 -0.38 -0.04", "O 113 (In3) 3.09 0.06 0.08", "In 35 (5 O, was 4 O) 3.12 -0.14 -0.04", "O 167 (In3, was In2Zn) 3.13 -0.02 0.18", "O 131 (In3Zn) 3.25 0.15 -0.12", "In 8 (5 O, was 6 O) 3.30 0.19 0.25", "In 46 (5 O) 3.45 0.21 0.24", "O 134 (In4) 3.52 0.34 -0.04", "In 55 (6 O) 3.84 0.41 0.03"]}, "initial-state_shifts_in_r²SCAN_of_the_cell's_102_O": {"mean_change_from_the_perfect_film_of_the_10_within_4_Å_eV": 0.02, "greatest_eV": {"here": 0.8, "at_the_same_sites_in_the_perfect_film": 0.62}, "number_over_+0.8_eV": {"here": 0, "at_the_same_sites_in_the_perfect_film": 0}}, "rough_addition_to_the_shifts_beside_the_defect_if_it_were_alone,_with_no_background_or_free_carriers,_as_a_point_charge_in_the_film's_calculated_static_permittivity_eV": -0.16, "mean_seconds_for_one_hole_on_16_vCPUs,_with_the_last_two_starting_from_r²SCAN's_orbitals": {"the start in PBEsol": 237, "r²SCAN": 358, "LAK": 588, "HSE06": 2382}, "run_times": ["r²SCAN ground state, with core levels and field gradients, in VASP, 2 runs (174 to 175 atoms): 378 to 627 s each on 16 vCPUs (AMD EPYC, Intel Xeon).", "single points with a core hole in r²SCAN, then LAK, then HSE06, in VASP, 2 runs (175 atoms): 3,518 to 3,615 s each on 16 vCPUs (AMD EPYC).", "LAK ground state, with core levels and field gradients, in VASP (175 atoms): 1,162 s on 16 vCPUs (AMD EPYC).", "HSE06 ground state, with core levels and field gradients, in VASP (175 atoms): 3,674 s on 16 vCPUs (AMD EPYC)."]}